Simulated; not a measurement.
{"formula": "Sr5C4S", "space_group": "Cm", "property": "Bader charges", "method": {"name": "r²SCAN, with Bader's analysis of the density", "program": "our DFT code", "known_error": "In our tests on over 100 crystals, our DFT code's and VASP's mean charges of an element differed by 0.01 e in the median, and by about 0.3 e at most, in perchlorates, where our DFT code's match a calculation with all the electrons."}, "notes": ["Sites are numbered by element in the order of the structure's list, and are given only where an element's atoms differ by 0.05 e or more.", "A Bader charge is not an oxidation state: in a salt it's usually smaller, and in an alloy it also counts how the atoms share the space.", "Our own script averages the atoms' charges, and gives any maximum of the density on a bond between two like atoms of a non-metal or metalloid to those atoms.", "Electrons between the atoms, as in an electride, count as an atom's unless the density has a maximum there.", "The remaining notes are on the crystal's structure and ground state.", "r²SCAN can give a metal moments that are too large, or that the real one lacks, and can choose the wrong order."], "caution": "Some of these results are doubtful; see the notes after them.", "values": {"mean_charges_e": {"Sr": null, "C": -0.97, "S": -1.62}, "charges_of_unlike_sites_e": {"C1": -0.92, "C2": -1.0, "C3": -0.98, "C4": -0.97}, "mean_basin_volumes_Å3": {"Sr": 25.6, "C": 21.0, "S": 37.0}, "electrons_outside_the_atoms_per_formula_unit": null}, "structure": {"cell": {"a": 13.492, "b": 5.764, "c": 9.52, "beta": 131.13}, "sites": [["Sr", "2a", 0, 0, 0], ["Sr", "2a", 0.1827, 0, 0.6134], ["Sr", "2a", 0.3758, 0, 0.2032], ["Sr", "2a", 0.5669, 0, 0.7649], ["Sr", "2a", 0.767, 0, 0.4044], ["C", "2a", 0.0198, 0, 0.7077], ["C", "2a", 0.1348, 0, 0.8668], ["C", "2a", 0.6259, 0, 0.5327], ["C", "2a", 0.7437, 0, 0.6881], ["S", "2a", 0.2744, 0, 0.4]], "relaxed_in": "r²SCAN", "starting_structure": "a calculated one from the Open Quantum Materials Database"}, "ground_state": {"method": "r²SCAN", "program": "our DFT code", "energy_above_hull_meV_per_atom": 84, "magnetic_order": "antiferromagnetic"}, "notes_on_the_results": {"notes": ["The density has maxima away from the nuclei, whose 1.08 electrons per formula unit belong to no atom.", "Some are so faint that a small change of the density could remove them. Sr has +1.31 e with them and about +1.18 without, so its charge is not settled.", "The basins leave out 11% of the cell, where the density is under 0.001 electrons per bohr³ or belongs to no atom."]}, "run_times": {"this_property": ["Our DFT code, r²SCAN single point with Bader charges (20 atoms, 168 k-points, spin-polarised): 18 min on 16 vCPUs (Intel Xeon)."]}}